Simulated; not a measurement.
{"formula": "KPaAs2", "space_group": "R-3m", "property": "band gap", "method": {"name": "HSE06, without phonons or spin–orbit coupling, but for the values that name the coupling", "program": "dft", "known_error": "In our three tests on gaps that end in an empty f level, HSE06 without spin–orbit coupling lay 0 to 1.1 eV above the measured optical gap."}, "notes": ["HSE06's band edges were sought on its k-mesh, at points where the ground state's bands lie at or near their edges, and where its own levels pointed to a narrower gap. So a place that symmetry doesn't fix is usually taken from those bands, and is only rough.", "The change that spin–orbit coupling makes to the gap is from HSE06 made self-consistent with it.", "Coordinates of k are in the reciprocal axes of the conventional cell.", "The remaining notes are on the crystal's structure and ground state.", "Few compounds of Pa have been made, so a missing competing phase is likelier than usual."], "values": {"band_gap_eV": 1.93, "gap_type": "indirect", "valence_top_at": "near k = (0.2, 0.2, 1.38)", "conduction_bottom_at": "near k = (0.29, 0, 1.25)", "least_direct_gap_eV": 2.01, "least_direct_gap_at": "near k = (0.19, 0.18, 1.39)", "band_gap_with_spin_orbit_eV": 1.88, "least_direct_gap_with_spin_orbit_eV": 1.97}, "structure": {"cell": {"a": 4.253, "c": 22.55}, "sites": [["K", "3a", 0, 0, 0], ["Pa", "3b", 0, 0, 0.5], ["As", "6c", 0, 0, 0.2304]], "relaxed_in": "r²SCAN+rVV10", "starting_structure": "a calculated one from the Alexandria database"}, "ground_state": {"method": "r²SCAN+rVV10", "program": "dft", "energy_above_hull_meV_per_atom": 0, "band_gap_eV": 1.32, "band_gap_with_spin_orbit_eV": 1.22, "magnetic_order": "none"}, "notes_on_the_results": {"notes": ["At their nearest, the two edges' k-points lie 0.30 Å⁻¹ apart."]}, "run_times": {"this_property": ["HSE06 single point with band energies, 2 runs (4 atoms): 22 s (32 k-points, bands at 4 k-points) and 1.7 min (196 k-points, bands at 7 k-points) on 16 vCPUs (Intel Xeon).", "HSE06+SOC single point with band energies (4 atoms, 32 k-points, bands at 4 k-points): 67 s on 16 vCPUs (Intel Xeon).", "Together these used 51 vCPU-minutes."]}}